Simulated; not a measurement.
{"formula": "MnP2S6", "space_group": "C2", "property": "one free layer's structure and bands, and the energy to peel it off the crystal", "method": {"name": "r²SCAN+rVV10, with HSE06 for the gap that is marked so", "program": "dft", "known_error": "Layers with moments or a Hubbard U are all but untested against measurement, and in our tests of r²SCAN+rVV10 on others its exfoliation energies lay within the wide scatter of measurements for three crystals and 35% under the one measurement for a fourth, the gaps of 11 monolayers were on average a fifth narrower than tunnelling spectra give on a substrate (which itself narrows them), and the ionisation energies of three dichalcogenides were within 0.15 eV of the usual values on a substrate, so that with the narrow gaps their affinities came out 0.4 to 0.6 eV too large, while wide-gap BN's ionisation energy was 1.5 eV too small. Those tests were all without HSE06."}, "notes": ["Those differ slightly, which adds to the error of any difference between the runs, and can by itself fail a check.", "The layer's values leave out spin–orbit coupling.", "The free layer keeps the order of spins that it has within the crystal, though the crystal as a whole is antiferromagnetic, and no other was tried.", "The shortest contact between the crystal's layers is S–S.", "The layer was relaxed with about 14 Å of vacuum between its images, keeping its symmetry, and wasn't tested for distortions or unstable vibrations. Its cell is converged to about 0.3% by its stress, with any steps made between relaxations in fixed cells.", "The space group and the ground state are the bulk crystal's, as are the sizes of the errors in the later notes, though their warnings about the method hold for the layer too.", "The remaining notes are on the crystal's structure and ground state.", "Without a U, the gap in r²SCAN+rVV10 of a compound with moments on an open d shell can be several times too narrow.", "r²SCAN+rVV10 can choose the wrong magnetic order, or give one to a crystal that really has none."], "caution": "Some of these results are doubtful; see the notes after them.", "values": {"exfoliation_energy_meV_per_Å2": 16.9, "exfoliation_energy_meV_per_atom": 55, "layer_band_gap_eV": 0.8, "layer_gap_is_direct": false, "layer_least_direct_gap_within_one_spin_eV": 0.98, "layer_valence_top_at": "K", "layer_conduction_bottom_at": "a point 0.6 of the way from Γ to K", "layer_band_gap_hse06_eV": 1.13, "layer_ionisation_energy_eV": 6.43, "layer_electron_affinity_eV": 5.63, "layer_magnetic_order": "ferromagnetic", "layer_net_moment_μB_per_formula_unit": 3.0, "layer_thickness_between_outermost_nuclei_Å": 3.14, "layer_strain_when_freed_percent": 0.0, "layer_spacing_in_the_crystal_Å": 6.38, "shortest_contact_between_layers_Å": 3.7}, "structure": {"free_layer": {"layer_group_in_its_standard_setting": "p312", "cell": {"a": 5.84, "b": 5.84, "gamma": 120.0}, "columns": ["element", "x", "y", "height_Å", "moment_within_its_sphere_μB"], "atoms": [["Mn", 0.0, 0.0, 0.0, 3.12], ["P", 0.6667, 0.3333, -1.072, 0.01], ["P", 0.6667, 0.3333, 1.072, 0.01], ["S", 0.3154, 0.0126, -1.568, -0.04], ["S", 0.6972, 0.6846, -1.568, -0.04], ["S", 0.9874, 0.3028, -1.568, -0.04], ["S", 0.3154, 0.3028, 1.568, -0.04], ["S", 0.6972, 0.0126, 1.568, -0.04], ["S", 0.9874, 0.6846, 1.568, -0.04]], "relaxed_in": "r²SCAN+rVV10"}, "bulk_crystal": {"cell": {"a": 5.838, "b": 10.119, "c": 6.648, "beta": 106.48}, "sites": [["Mn", "2a", 0, 0, 0], ["P", "4c", 0.0549, 0.6671, 0.1684], ["S", "4c", 0.2249, 0.8428, 0.247], ["S", "4c", 0.231, 0.0057, 0.7564], ["S", "4c", 0.2418, 0.1523, 0.2439]], "relaxed_in": "r²SCAN+rVV10", "starting_structure": "a calculated one from the Alexandria database"}}, "ground_state": {"method": "r²SCAN+rVV10", "program": "dft", "energy_above_hull_meV_per_atom": 40, "magnetic_order": "antiferromagnetic", "kind_of_order_is_decided_in_this_method": false}, "notes_on_the_results": {"notes": ["Where the edges lie is less sure than the gap, since other valleys may come close.", "In HSE06, by the DFT code, at the same positions and without spin–orbit coupling, the layer's gap is 1.13 eV. The crystal's gap in HSE06 is 1.14 eV.", "The remaining notes are on the crystal's structure and ground state.", "The magnetic order is undecided, since the lowest states are too close to rank with confidence.", "The gap depends on the order: in r²SCAN+rVV10 and on the same k-points, another state, with a net moment of 3.0 μB per formula unit, has a gap that is 0.14 eV narrower."]}, "run_times": {"this_property": ["r²SCAN+rVV10 single point, 7 runs (18 atoms, 108 k-points, spin-polarised): 15 to 40 s each on 16 vCPUs (AMD EPYC), summing to 3.5 min.", "r²SCAN+rVV10 single point, 2 runs (9 atoms, 36 k-points, spin-polarised, cell with vacuum): 23 to 29 s each on 4 vCPUs (AMD EPYC).", "r²SCAN+rVV10 relaxation in a fixed cell, 2 runs (9 atoms, 36 k-points, spin-polarised, cell with vacuum): 12 s (5 steps) and 14 s (4 steps) on 16 vCPUs (AMD EPYC).", "r²SCAN+rVV10 single point with band energies, 3 runs (9 atoms, 36 k-points, spin-polarised, cell with vacuum): from 14 s (bands at 15 k-points) to 22 s (bands at 48 k-points) on 16 vCPUs (AMD EPYC), summing to 55 s.", "HSE06 single point with band energies, 2 runs (spin-polarised): 42 s (9 atoms, 12 k-points, bands at 4 k-points, cell with vacuum) and 85 s (18 atoms, 24 k-points, bands at 5 k-points) on 16 vCPUs (AMD EPYC).", "PBEsol+U single point, 12 runs (9 k-points, spin-polarised): from 8 s to 14 s (both of those: 9 atoms, cell with vacuum) on 4 vCPUs (AMD EPYC), summing to 2.3 min.", "PBEsol+U search for the lowest filling of the orbitals, 2 runs (9 k-points, spin-polarised, light settings): 6 s (9 atoms, cell with vacuum) and 17 s (18 atoms) on 4 vCPUs (AMD EPYC).", "HSE06 single point with band energies, 2 runs (spin-polarised): 2.7 min (9 atoms, 12 k-points, bands at 4 k-points, cell with vacuum) and 6.1 min (18 atoms, 24 k-points, bands at 5 k-points) on 16 vCPUs (AMD EPYC).", "Together these used 4.5 vCPU-hours."]}}